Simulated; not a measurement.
{"formula": "Mn2IrS6", "space_group": "P-1", "property": "a calculation that gave no result", "of": {"calculation": "the electrons' response", "settings": {"functional": "hse06"}}, "method": {"name": "the electrons' response in HSE06, for the crystal as relaxed in r²SCAN+rVV10", "program": "dft"}, "notes": ["The remaining notes are on the crystal's structure and ground state.", "r²SCAN+rVV10 can choose the wrong magnetic order, or give one to a crystal that really has none."], "caution": "The crystal's structure or ground state is in some doubt; see the notes after the results.", "structure": {"cell": {"a": 6.533, "b": 7.678, "c": 7.791, "alpha": 97.86, "beta": 102.36, "gamma": 115.08}, "sites": [["Mn", "2i", 0.234, 0.1549, 0.1531], ["Mn", "2i", 0.2485, 0.8302, 0.8364], ["Ir", "2i", 0.2822, 0.4987, 0.4991], ["S", "2i", 0.116, 0.7234, 0.5156], ["S", "2i", 0.1269, 0.4064, 0.1723], ["S", "2i", 0.1281, 0.0759, 0.8365], ["S", "2i", 0.3597, 0.2288, 0.4737], ["S", "2i", 0.378, 0.9244, 0.1532], ["S", "2i", 0.391, 0.5975, 0.8235]], "relaxed_in": "r²SCAN+rVV10", "starting_structure": "a calculated one from the Alexandria database"}, "ground_state": {"method": "r²SCAN+rVV10", "program": "dft", "energy_above_hull_meV_per_atom": 64, "magnetic_order": "antiferromagnetic"}, "notes_on_the_results": {"notes": ["It was stopped before it finished.", "The remaining notes are on the crystal's structure and ground state.", "The crystal's relaxation began in space group C2/m with 9 atoms in the primitive cell, and didn't keep that symmetry.", "Against the structure on which the magnetic orders were first compared, the lowest one's relaxation shifts atoms by up to 0.22 Å.", "The ground state's band edges weren't searched for again with spin–orbit coupling, so its gap with that may be too wide.", "Calculated moments can open a gap as narrow as this crystal's in one that is really a metal, as r²SCAN's do in TaSe₂, though a real gap may also be wider."]}, "run_times": {"this_calculation": ["HSE06 single point (36 atoms, 18 k-points, spin-polarised): 73 s on 16 vCPUs (AMD EPYC).", "HSE06 DFPT permittivity and Born charges with their ground state, unfinished (36 atoms, 18 k-points, spin-polarised): 14 h on 32 vCPUs (Intel Xeon).", "Together these used 444 vCPU-hours."]}}